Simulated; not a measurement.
{"formula": "BaNiAs2", "space_group": "Fmm2", "property": "plasma frequency and Fermi velocity", "method": {"name": "r²SCAN", "program": "The DFT code and BoltzTraP2 26.3.1", "known_error": "In our tests on 28 metals, its plasma frequencies missed the measured ones by 13% in the median and were mostly too high, most of all in the magnets Fe and FeSn, at 1.7 and 2.6 times the measured."}, "notes": ["BoltzTraP2 interpolated the bands from 507 irreducible k-points. The sums over the Fermi surface are at 300 K, without spin–orbit coupling. The plasma frequency is Drude's, unscreened. All electrons are taken to have one mean free path λ, which isn't calculated. Correlations that make electrons heavier are left out."], "caution": "The crystal's structure or ground state is in some doubt; see the notes after the results.", "values": {"plasma_frequency_eV": 3.21, "rms_fermi_velocity_1e5_m_per_s": 4.36, "resistivity_times_mean_free_path_1e-16_ohm_m2": 21.8, "lowest_plasma_frequency_eV": 0.86, "highest_plasma_frequency_eV": 3.94, "resistivity_times_mean_free_path_along_best_axis_1e-16_ohm_m2": 14.9, "resistivity_times_mean_free_path_along_worst_axis_1e-16_ohm_m2": 180}, "structure": {"cell": {"a": 5.953, "b": 22.293, "c": 5.715}, "sites": [["Ba", "8c", 0, 0.1179, 0], ["Ni", "8b", 0.25, 0.25, 0.2487], ["As", "8c", 0, 0.2, 0.4986], ["As", "8d", 0.2075, 0, 0.2846]], "relaxed_in": "r²SCAN", "starting_structure": "a calculated one from the Alexandria database"}, "ground_state": {"method": "r²SCAN", "program": "dft", "energy_above_hull_meV_per_atom": 54, "magnetic_order": "none"}, "notes_on_the_results": {"notes": ["The plasma frequency is 3.94 eV along a, 3.83 along c and 0.86 along b, with a root mean square of 3.21. On their own k-mesh, these sums have 0.49 states per eV and atom at the Fermi level.", "The resistivity times λ is 14.9 × 10⁻¹⁶ Ω m² along a, 15.4 along c and 180 along b, with a harmonic mean of 21.8.", "The remaining notes are on the crystal's structure and ground state.", "Another structure of this formula, one built by analogy with a form of BaPdAs₂, in space group Cmcm, lies 21 meV per atom below the crystal."]}, "run_times": {"this_property": ["r²SCAN single point with band energies (8 atoms, 256 k-points, bands at 88 k-points): 36 s on 4 vCPUs (AMD EPYC).", "r²SCAN single point with band energies, 4 runs (8 atoms, 256 k-points): from 23 s (bands at 320 k-points) to 38 s (bands at 507 k-points) on 16 vCPUs (AMD EPYC), summing to 1.9 min.", "BoltzTraP2, band interpolation and Boltzmann transport, 3 runs (8 atoms, 5 bands): from 3 s (88 irreducible k-points) to 3 s (507 irreducible k-points) on 4 vCPUs (Intel Xeon), summing to 9 s.", "Together these used 33 vCPU-minutes."]}}